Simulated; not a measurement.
{"formula": "W5O11(PO4)2", "space_group": "P2_1/c", "property": "band gap", "method": {"name": "HSE06, without phonons or spin–orbit coupling", "program": "dft", "known_error": "In our tests HSE06 left no gap in two magnets that are measured to have one of about 1 eV or more."}, "notes": ["The calculation keeps the crystal's symmetry, so it could miss a gap that needs orbitals or charges to order, or atoms to pair.", "Spin–orbit coupling, which is left out, can open a gap in a partly filled 4d or 5d shell.", "The remaining notes are on the crystal's structure and ground state.", "The magnetic orders were compared without spin–orbit coupling, which is strong on W, and can change which is lowest.", "r²SCAN+U can choose the wrong magnetic order, or give one to a crystal that really has none.", "A U can give moments to a compound with one d electron that really has none, as it does the metal SrVO₃, and VO₂, whose ions really pair."], "caution": "Some of these results are doubtful; see the notes after them.", "values": {"band_gap_eV": 0.0}, "structure": {"cell": {"a": 5.302, "b": 6.589, "c": 21.176, "beta": 104.05}, "sites": [["W", "2a", 0, 0, 0], ["W", "4e", 0.1436, 0.1603, 0.6464], ["W", "4e", 0.4306, 0.1727, 0.4267], ["P", "4e", 0.3187, 0.5325, 0.3034], ["O", "2d", 0.5, 0, 0.5], ["O", "4e", 0.076, 0.177, 0.0744], ["O", "4e", 0.1218, 0.6762, 0.3214], ["O", "4e", 0.1108, 0.0226, 0.3886], ["O", "4e", 0.2153, 0.0264, 0.7319], ["O", "4e", 0.2483, 0.1435, 0.9652], ["O", "4e", 0.2611, 0.6855, 0.5438], ["O", "4e", 0.3493, 0.1595, 0.8449], ["O", "4e", 0.3943, 0.0159, 0.6207], ["O", "4e", 0.4182, 0.1363, 0.1897]], "relaxed_in": "r²SCAN+U (U = 3 eV on W)", "starting_structure": "a calculated one from the Materials Project"}, "ground_state": {"method": "r²SCAN+U", "program": "dft", "energy_above_hull_meV_per_atom": 0, "band_gap_eV": 0.0, "band_gap_with_spin_orbit_eV": 0.0, "magnetic_order": "ferromagnetic", "kind_of_order_is_decided_in_this_method": false}, "notes_on_the_results": {"notes": ["Those differ slightly, which adds to the error of any difference between the runs, and can by itself fail a check.", "Neither spin has a gap at the Fermi level in HSE06.", "The moments change markedly in HSE06: one on W is 0.06 μB, against 0.35 μB in r²SCAN+U.", "HSE06's run for the gap ends with other moments than the ground state's: the net moment per formula unit goes from 2.00 to 0.33 μB.", "The remaining notes are on the crystal's structure and ground state.", "The magnetic order is undecided, since the lowest states are too close to rank with confidence.", "The ground state's Fermi level lies about 1.0 eV above a gap of about 1.4 eV, with 4 electrons between them for every 52 atoms.", "The crystal comes out as a metal with its U, which suits insulators: a U favours moments, and an order of charges or orbitals that would open a gap can be missed."]}, "run_times": {"this_property": ["HSE06 single point with band energies, 2 runs (52 atoms, 18 k-points, bands at 9 k-points, spin-polarised): 2.7 to 3.6 min each on 32 vCPUs (Intel Xeon).", "PBEsol+U single point (52 atoms, 9 k-points, spin-polarised): 1.7 min on 4 vCPUs (Intel Xeon).", "PBEsol+U search for the lowest filling of the orbitals (52 atoms, 9 k-points, spin-polarised, light settings): 3.9 min on 16 vCPUs (Intel Xeon).", "PBEsol+U single point (52 atoms, 9 k-points, spin-polarised): 31 s on 4 vCPUs (Intel Xeon).", "Together these used 4.5 vCPU-hours."]}}